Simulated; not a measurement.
{"formula": "AgCu2NbSe4", "space_group": "P-42m", "property": "large polarons", "method": {"name": "r²SCAN+rVV10, by Fröhlich's model and Feynman's solution of it, from the band masses, the Born charges and the vibrations at Γ, with the response to a field in r²SCAN", "program": "dft", "known_error": "In our tests on six simple semiconductors and halides, the electrons' coupling lay within 20% of the value that follows from measurements in five (listed by Devreese, arXiv:cond-mat/0004497) and was half of it in CuCl (whose measured phonon we took from memory), and holes, edges of d or f bands and compounds of Pb, Bi or Po weren't tested."}, "notes": ["Spin–orbit coupling is left out. Where an edge is made of the levels of Se, other than s levels, it can change that carrier's mass severalfold, and the other values change with the mass.", "Masses are in electron masses, at the polar phonons' energy from each band edge, and α is the Fröhlich coupling. The model leaves out short-range forces, which can trap a carrier whatever its α.", "The remaining notes are on the crystal's structure and ground state.", "r²SCAN+rVV10 puts Cu's and Ag's filled d levels too high, so such a compound's gap is typically 0.6 to 1.1 eV too narrow, and can close."], "caution": "Some of these results are doubtful; see the notes after them.", "values": {"electron_frohlich_coupling": 0.181, "electron_polaron_binding_meV": 4.8, "electron_polaron_mass_m_e": 1.1, "hole_frohlich_coupling": 0.149, "hole_polaron_binding_meV": 3.9, "hole_polaron_mass_m_e": 0.76, "mean_longitudinal_polar_phonon_meV": 26}, "structure": {"cell": {"a": 5.649, "c": 6.034}, "sites": [["Ag", "1a", 0, 0, 0], ["Cu", "2f", 0.5, 0, 0.5], ["Nb", "1c", 0, 0, 0.5], ["Se", "4n", 0.2566, 0.2566, 0.274]], "relaxed_in": "r²SCAN+rVV10", "starting_structure": "a calculated one, made by putting other elements into a structure from the Materials Project or the Crystallography Open Database and relaxing it with the learned potential PET-OMat"}, "ground_state": {"method": "r²SCAN+rVV10", "program": "dft", "energy_above_hull_meV_per_atom": 0, "magnetic_order": "none"}, "notes_on_the_results": {"notes": ["ε∞ is 6.59 and ε₀ is 6.92, and 1/ε∞ − 1/ε₀, as a mean over directions, is 0.00733. The longitudinal polar modes that screen most lie between 15 and 39 meV.", "Electrons, at Z: the conductivity mass is 1.1, and α uses ⟨√m⟩² = 1.1. Summed over the polar modes, α is 0.18, and with a mean phonon of 26 meV the length √(ħ/2mω) is 11.5 Å. The polaron is bound by 4.8 meV, and its mass is 1.1. Another valley at X, 0.15 eV further from the gap, is left out.", "Holes, at A: the conductivity mass is 0.74, and α uses ⟨√m⟩² = 0.75, over 2 bands. Summed over the polar modes, α is 0.15, and with a mean phonon of 26 meV the length √(ħ/2mω) is 13.9 Å. The polaron is bound by 3.9 meV, and its mass is 0.76. With the band's anisotropy, the coupling is taken to add to the polaron's mass as α = 0.17 would in a round band. By direction and band, the masses run from about 0.46 to 2.3 or more, so one mass stands for them only roughly.", "With so narrow a calculated gap, ε∞ and a light band's mass can be far off, and the polarons' values with them."]}, "run_times": {"this_property": ["r²SCAN+rVV10 finite-difference Γ-point phonons with their ground state (8 atoms, 5×5×5 k-mesh): 37 s on 16 vCPUs (AMD EPYC).", "r²SCAN DFPT permittivity and Born charges with their ground state (8 atoms, 5×5×5 k-mesh, further k-points of its own for the field's response): 19 s on 16 vCPUs (AMD EPYC).", "r²SCAN+rVV10 single point with band energies, 7 runs (8 atoms, 48 k-points): from 11 s (bands at 7 k-points) to 19 s (bands at 49 k-points) on 4 vCPUs, summing to 97 s.", "Together these used 21 vCPU-minutes."]}}